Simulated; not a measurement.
{"formula": "La2Pd3As", "space_group": "Fmmm", "property": "orbital make-up of the electronic states", "method": {"name": "r²SCAN, with Löwdin's projections of the states", "program": "our DFT code", "known_error": "In our tests on 61 crystals, our DFT code and VASP agreed within 0.05 eV on a centre and 1 point on a share nine times in ten, but another choice of orbitals often changes a share by 10 to 60% of itself, and typically moves a centre by 0.1 eV, or by 0.3 for an early metal's d and 0.7 for a metal's p."}, "notes": ["Our DFT code projects the states on free atoms' orbitals, made orthogonal by Löwdin's method, and our own script averages over energy, so counts and shares are approximate.", "A shell's centre is the mean energy of the middle 80% of its filled states, over all its element's atoms, and its marks are the means around their 10% and 90% points. Its count includes its share of the bonds, so a formally empty shell has one too.", "Energies are from the Fermi level, and states are counted down to −12 eV, or −17 for La 5d, As 4s and As 4p. A shell may have gaps between its marks, so its centre is a mean and needn't be a level. Weight in a distant band can pull a mark far out, and the centre too.", "Densities of states are of both spins, and are converged to about 5%, except beside narrow peaks and in dips. Those at the Fermi level are averaged over about 0.1 eV, so beside a steep edge they take in its tail.", "The rest of the states lies in shells that aren't named, such as most elements' outer s, or in no orbital, as between the atoms. Most metals' empty p shells aren't projected on, so their neighbours' counts and shares take in part of that weight.", "The d shell of La is wide enough to take in part of the neighbours' states, so its weight in the filled states and at the Fermi level can be too high.", "The f shell of La is empty in the free atom, so its count is mixed in from other states, and its weight in the filled states and at the Fermi level depends much on the projection."], "structure": {"cell": {"a": 7.868, "b": 8.828, "c": 15.636}, "sites": [["La", "8f", 0.25, 0.25, 0.25], ["La", "8g", 0.2477, 0, 0], ["Pd", "8i", 0, 0, 0.1746], ["Pd", "16m", 0, 0.2435, 0.4149], ["As", "8i", 0, 0, 0.3343]], "relaxed_in": "r²SCAN", "starting_structure": "a calculated one from the Alexandria database"}, "values": {"filled_shells": {"La 5d": {"electrons_per_atom": 1.9, "centre_eV": -2.54, "lower_mark_eV": -5.6, "upper_mark_eV": -0.5}, "La 4f": {"electrons_per_atom": 0.2, "centre_eV": -1.96, "lower_mark_eV": -4.1, "upper_mark_eV": -0.4}, "Pd 4d": {"electrons_per_atom": 9.3, "centre_eV": -2.98, "lower_mark_eV": -4.2, "upper_mark_eV": -1.6}, "As 4s": {"electrons_per_atom": 1.5, "centre_eV": -11.24, "lower_mark_eV": -11.4, "upper_mark_eV": -6.7}, "As 4p": {"electrons_per_atom": 3.7, "centre_eV": -3.12, "lower_mark_eV": -4.9, "upper_mark_eV": -0.6}}, "states_at_the_fermi_level_per_eV_per_atom": 0.32, "mean_states_per_eV_per_atom_in_ranges_from_the_fermi_level": {"−1.5 to 0 eV": 0.63, "−0.3 to 0 eV": 0.37, "0 to 0.3 eV": 0.37, "0 to 1.5 eV": 0.61}, "shares_at_the_fermi_level_percent": {"La 5d": 37, "Pd 4d": 24, "As 4p": 14, "La 4f": 5, "As 4s": 1, "the rest": 20}, "states_at_the_fermi_level_per_eV_per_atom_of_its_element": {"La 5d": 0.35, "La 4f": 0.048, "Pd 4d": 0.15, "As 4s": 0.023, "As 4p": 0.26}}, "ground_state": {"method": "r²SCAN", "program": "our DFT code", "energy_above_hull_meV_per_atom": 126, "magnetic_order": "none"}, "notes_on_the_results": {"notes": ["Within 1.5 eV of the Fermi level the density of states, per eV and atom and averaged over about 0.1 eV, is highest (0.92) at −0.95 eV. Within 1.5 eV of the Fermi level it is lowest (0.29) at −0.05 eV."]}, "run_times": {"this_property": ["Our DFT code, r²SCAN single point with density of states (12 atoms, 7×7×7 k-mesh, 12×12×12 k-mesh for the density of states): 63 s on 16 vCPUs (Intel Xeon)."]}}